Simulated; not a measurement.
{"formula": "CsCeS2", "space_group": "P6_3/mmc", "property": "band gap", "method": {"name": "HSE06, without phonons or spin–orbit coupling", "program": "dft", "known_error": "We have no test on such magnets, and in our tests on 44 magnetic insulators of 3d metals HSE06 missed the measured gap by 0.7 eV on average."}, "notes": ["The remaining notes are on the crystal's structure and ground state.", "r²SCAN leaves the 4f electron of trivalent Ce at the Fermi level, which can make an insulator a metal. A partly filled 4f shell has several states in r²SCAN, and a calculation can end in one that is up to 0.1 eV per atom above the lowest.", "r²SCAN+rVV10 can choose the wrong magnetic order, or give one to a crystal that really has none."], "caution": "The crystal's structure or ground state is in some doubt; see the notes after the results.", "structure": {"cell": {"a": 4.254, "c": 16.024}, "sites": [["Cs", "2c", "1/3", "2/3", 0.25], ["Ce", "2a", 0, 0, 0], ["S", "4f", "1/3", "2/3", 0.5941]], "relaxed_in": "r²SCAN+rVV10", "starting_structure": "a calculated one from the Open Quantum Materials Database"}, "values": {"band_gap_eV": 2.86, "gap_type": "direct", "valence_top_at": "M", "conduction_bottom_at": "M", "least_direct_gap_eV": 2.86}, "ground_state": {"method": "r²SCAN+rVV10", "program": "dft", "energy_above_hull_meV_per_atom": 0, "band_gap_eV": 0.69, "magnetic_order": "ferromagnetic", "kind_of_order_is_decided_in_this_method": false}, "notes_on_the_results": {"notes": ["Both edges belong to the majority spin.", "The valence bands are as high at K, to within 0.01 eV.", "The remaining notes are on the crystal's structure and ground state.", "The magnetic order is undecided, since the lowest states are too close to rank with confidence.", "The gap depends on the order: in r²SCAN+rVV10 and on the same k-points, another state, with opposed spins and no net moment, has a gap that is 0.06 eV wider."]}, "run_times": {"this_property": ["HSE06 single point with band energies (8 atoms, 50 k-points, bands at 4 k-points, spin-polarised): 2.4 min on 16 vCPUs (Intel Xeon)."]}}